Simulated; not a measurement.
{"formula": "Ba5Al", "space_group": "P4/mmm", "property": "plasma frequency and Fermi velocity", "method": {"name": "r²SCAN", "program": "The DFT code and BoltzTraP2 26.3.1", "known_error": "In our tests on 28 metals, its plasma frequencies missed the measured ones by 13% in the median and were mostly too high, most of all in the magnets Fe and FeSn, at 1.7 and 2.6 times the measured."}, "notes": ["BoltzTraP2 interpolated the bands from 120 irreducible k-points. The sums over the Fermi surface are at 300 K, without spin–orbit coupling. The plasma frequency is Drude's, unscreened. All electrons are taken to have one mean free path λ, which isn't calculated. Correlations that make electrons heavier are left out.", "These are the figures of the magnetic order that is given, and can change much with that order."], "caution": "Some of these results are doubtful; see the notes after them.", "values": {"plasma_frequency_eV": 1.67, "rms_fermi_velocity_1e5_m_per_s": 3.76, "resistivity_times_mean_free_path_1e-16_ohm_m2": 74.6, "lowest_plasma_frequency_eV": 0.12, "highest_plasma_frequency_eV": 2.04, "resistivity_times_mean_free_path_along_best_axis_1e-16_ohm_m2": 49.9, "resistivity_times_mean_free_path_along_worst_axis_1e-16_ohm_m2": null}, "structure": {"cell": {"a": 4.232, "c": 18.908}, "sites": [["Ba", "1a", 0, 0, 0], ["Ba", "2g", 0, 0, 0.3964], ["Ba", "2h", 0.5, 0.5, 0.195], ["Al", "1d", 0.5, 0.5, 0.5]], "relaxed_in": "r²SCAN", "starting_structure": "a calculated one from the Alexandria database"}, "ground_state": {"method": "r²SCAN", "program": "dft", "energy_above_hull_meV_per_atom": 28, "magnetic_order": "antiferromagnetic"}, "notes_on_the_results": {"notes": ["The plasma frequency is 2.04 eV in the ab plane and 0.12 along c, with a root mean square of 1.67. On their own k-mesh, these sums have 0.42 states per eV and atom at the Fermi level.", "The resistivity times λ is 49.9 × 10⁻¹⁶ Ω m² in the ab plane and 5300 along c, with a harmonic mean of 74.6. A product of over 999 isn't given as a value, since it is only rough, and the k-mesh's noise can make it far too low.", "A plasma frequency under 0.2 eV may be mostly the k-mesh's noise.", "The remaining notes are on the crystal's structure and ground state.", "DFT often gives a metal weak moments that the real one lacks, so this one's may not be real."]}, "run_times": {"this_property": ["r²SCAN single point with band energies, 5 runs (12 atoms, 144 k-points, spin-polarised): from 25 s (bands at 25 k-points) to 93 s (bands at 320 k-points) on 16 vCPUs (AMD EPYC), summing to 4.6 min.", "BoltzTraP2, band interpolation and Boltzmann transport, 3 runs (12 atoms, 24 bands): from 3 s (25 irreducible k-points) to 3 s (120 irreducible k-points) on 4 vCPUs (AMD EPYC), summing to 9 s.", "Together these used 74 vCPU-minutes."]}}